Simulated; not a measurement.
{"material": "amorphous SiO₂/largely crystalline HfO₂ with an oxide layer of Bi", "family": "dipole layers between amorphous silica and largely crystalline hafnia", "design": {"dopant": "Bi", "codopant": null, "share": 50}, "added_cations_1e14_per_cm2": {"Bi": 7.26}, "method": "Learned potentials made this structure. NEP89 quenched the two films, and PET-MAD relaxed them, and then, with every mass set to 25 u, melted the middle of the stack at 5000 K, held it at 3200 K for 4.5 ps, cooled it to 1400 K in 9 ps and then to 100 K, and relaxed it. r²SCAN at 500 eV (PAW, Γ point, dipole correction) then relaxed it for up to 12 steps, towards 0.12 eV/Å. Atoms tagged 0 stayed where the potentials put them, and those tagged 2 moved as one body. The undoped stacks' and crystalline oxides' values were calculated beforehand in the DFT code, with the same PAW files. A threshold shift is the vacuum step of a blank, which is the same stack with a layer of HfO₂, less this stack's.", "check_against_measurements": "This method missed its check: for six elements, differences between mean shifts were 0.32 V off, where 0.25 was allowed and predicting no change gives 0.44. That supports a large change's direction, and not its size. The other quantities are unchecked. No measured shift was compared for Bi.", "limits": "There is no silicon channel, gate metal or fixed charge, and the layer was put at the interface by hand. The potentials have no explicit long-range electrostatics. PET-MAD's energies favour large dipoles more than r²SCAN's do, so it probably exaggerates differences between layers. The slab's free faces can set its gap. The melt's height is fixed by an assumed volume for each oxide, which the added thickness mostly repeats.", "note": "This is one small glass. Its step scatters from glass to glass by 0.6 to 1.2 V, depending on the layer, so only the mean of many is a prediction. A state's shares are as the DFT code divides it among the atoms, and another division would give other shares.", "zero_of_the_shifts": "The blank only adds HfO₂ to HfO₂, which should shift nothing, yet its vacuum step lies 0.26 ± 0.05 V from that of the stack with no layer, for an unknown cause. So the zero of these shifts is unsure by about that much, and those from the blank were mostly more negative than the measured ones.", "threshold_shift_of_all_cells_V": {"mean": -0.673, "standard_error": 0.064, "cells": 128, "mean_from_the_stack_with_no_layer": -0.408}, "r2SCAN": {"vacuum_step_hafnia_less_silica_eV": -0.01, "slab_gap_eV": 2.854, "highest_filled_state_shares": {"O": 0.84, "Si": 0.0, "Hf": 0.05, "Bi": 0.11}, "lowest_empty_state_shares": {"O": 0.42, "Si": 0.03, "Hf": 0.0, "Bi": 0.55}, "threshold_shift_V": -0.941, "largest_force_left_eV_per_angstrom": 0.098, "dopants": {"Bi": {"effective_coordination_number": 3.6, "oxygen_bond_angstrom": 2.175, "share_of_its_oxygens_on_Si": 0.44, "share_of_its_oxygens_on_Hf": 0.64}}, "Si_O_Si_bridges": 40, "oxygens_on_one_Si": 16, "O_O_bonds": 0}, "structure_from_the_learned_potentials": {"cell_angstrom": [10.5, 10.5, 30.0], "elements": "O O O O Si O O Si O O O Si O O Si O O Si O O O O O O O O O O Si O Si O Si O O Si O Si O O O O Si O Si O O Si O O Si Si Si O O Si O O O O O Si Si O Si Si O Si Si Si O O O O O O O O O O Hf Hf Hf Hf Hf O Hf O O Hf Hf O O O O O O O O Hf O O O Hf Hf O Hf O O Hf Hf O Hf O O Hf O O O O O O Hf O O Hf Hf Hf O O Hf Hf Hf O Hf O O O O O O O O O Bi O Bi O O O O Bi Bi O O O O Bi O Bi O O Bi Bi", "tags": "01000010101100001000110010110110011101110110101010101000111111100011011021212121222121112212122222112212122111122221211112211211211122221111122111111111111111111111", "positions_angstrom": [[1.927, 1.31, 7.811], [8.899, 8.151, 12.852], [3.949, 4.829, 6.04], [0.362, 1.265, 5.69], [1.901, 1.433, 6.178], [4.692, 8.739, 5.556], [6.031, 6.491, 11.741], [2.369, 4.428, 6.17], [9.418, 5.503, 17.115], [0.579, 6.617, 7.614], [1.014, 4.828, 14.561], [5.475, 5.636, 13.049], [9.398, 4.539, 7.391], [5.057, 4.369, 8.241], [8.849, 8.543, 6.236], [2.846, 0.21, 5.664], [3.035, 9.424, 11.364], [0.757, 1.27, 8.928], [10.086, 7.746, 5.514], [2.122, 8.178, 6.035], [0.482, 0.811, 16.08], [0.104, 6.239, 12.435], [7.41, 8.107, 5.603], [7.438, 3.297, 8.616], [5.827, 4.182, 10.562], [5.612, 6.641, 6.85], [4.822, 7.938, 9.749], [1.029, 0.018, 9.912], [5.364, 5.053, 6.81], [9.345, 4.006, 13.244], [4.243, 4.009, 10.995], [6.166, 9.104, 7.674], [8.04, 3.655, 7.139], [2.903, 4.448, 10.191], [1.154, 3.945, 12.05], [8.208, 7.431, 9.191], [9.86, 1.13, 8.123], [0.82, 1.819, 17.31], [3.266, 9.017, 14.008], [0.304, 5.008, 9.73], [2.357, 2.89, 5.616], [0.919, 2.546, 9.896], [9.945, 7.528, 11.744], [6.804, 4.389, 6.329], [1.35, 3.995, 10.442], [1.598, 4.3, 7.626], [5.473, 8.963, 12.133], [5.981, 8.136, 6.366], [7.242, 8.359, 10.157], [1.528, 5.65, 5.415], [4.001, 9.48, 12.685], [9.491, 1.085, 6.536], [6.473, 4.54, 9.142], [8.904, 10.156, 6.084], [3.611, 9.394, 7.862], [0.962, 7.053, 6.097], [4.217, 4.719, 12.446], [1.33, 0.428, 12.612], [9.383, 7.157, 10.264], [4.113, 2.39, 11.047], [7.333, 5.971, 9.002], [9.283, 8.002, 14.447], [5.9, 7.886, 10.978], [8.875, 8.168, 7.81], [4.966, 9.235, 8.753], [0.256, 5.11, 8.129], [0.589, 8.612, 11.547], [0.241, 4.792, 13.143], [3.306, 9.262, 6.262], [1.48, 9.904, 11.334], [5.208, 0.086, 9.604], [8.444, 2.309, 6.316], [2.554, 6.63, 24.523], [2.457, 0.545, 20.785], [2.55, 1.381, 24.526], [4.371, 5.662, 18.842], [6.051, 9.07, 24.581], [0.844, 5.811, 18.828], [4.298, 1.42, 22.571], [4.926, 6.628, 14.154], [9.552, 5.259, 23.051], [4.302, 2.674, 24.155], [0.803, 7.922, 24.153], [9.731, 4.37, 18.986], [7.8, 7.923, 24.153], [5.274, 3.257, 17.496], [0.7, 7.135, 20.483], [8.427, 8.651, 15.662], [7.801, 1.423, 22.57], [0.802, 2.672, 24.154], [0.58, 1.604, 20.51], [2.552, 9.071, 24.585], [8.866, 6.418, 14.834], [0.803, 4.144, 22.765], [0.798, 1.422, 22.569], [2.552, 3.822, 24.583], [9.55, 6.627, 24.523], [7.799, 6.673, 22.568], [4.446, 0.582, 12.81], [2.548, 9.516, 19.03], [6.05, 6.63, 24.523], [9.552, 3.818, 24.576], [2.54, 8.18, 20.674], [2.554, 0.009, 23.056], [7.836, 6.949, 16.746], [6.051, 1.381, 24.526], [6.051, 5.259, 23.052], [2.324, 9.288, 16.951], [9.619, 5.435, 20.83], [7.9, 6.801, 20.417], [4.45, 1.466, 20.43], [7.801, 9.396, 22.765], [6.052, 0.01, 23.056], [9.552, 9.067, 24.576], [6.052, 3.821, 24.58], [7.846, 1.244, 20.432], [4.299, 6.671, 22.566], [6.312, 2.546, 20.098], [6.154, 7.919, 20.298], [2.59, 5.609, 20.854], [5.96, 5.461, 20.941], [4.301, 4.144, 22.766], [4.301, 7.921, 24.153], [0.688, 8.609, 19.02], [6.405, 5.603, 16.368], [7.802, 2.674, 24.154], [1.786, 9.889, 15.237], [5.854, 4.252, 19.17], [4.302, 9.394, 22.766], [4.061, 8.216, 18.74], [2.554, 4.521, 19.105], [4.282, 6.969, 20.426], [9.553, 0.009, 23.054], [0.805, 9.395, 22.767], [2.552, 5.259, 23.053], [7.801, 4.146, 22.764], [6.044, 0.189, 20.937], [2.6, 4.915, 16.998], [9.611, 0.292, 20.993], [9.437, 7.95, 20.855], [1.06, 3.417, 19.861], [9.552, 1.377, 24.526], [0.801, 6.67, 22.569], [8.038, 0.235, 18.733], [9.62, 9.593, 17.87], [7.724, 5.127, 19.0], [4.604, 6.811, 16.266], [6.099, 8.158, 16.767], [9.204, 2.669, 20.046], [2.889, 1.114, 14.996], [8.238, 7.836, 18.495], [5.796, 1.141, 11.22], [3.738, 3.179, 16.166], [10.275, 3.03, 17.458], [6.574, 4.558, 13.522], [3.914, 3.289, 19.907], [0.739, 0.77, 18.631], [2.665, 1.979, 13.142], [2.351, 2.388, 17.509], [0.874, 6.086, 16.348], [0.326, 8.453, 14.718], [4.171, 0.358, 18.828], [8.103, 4.295, 14.903], [5.973, 9.376, 18.654]]}, "structure_after_r2SCAN": {"cell_angstrom": [10.5, 10.5, 30.0], "elements": "O O O O Si O O Si O O O Si O O Si O O Si O O O O O O O O O O Si O Si O Si O O Si O Si O O O O Si O Si O O Si O O Si Si Si O O Si O O O O O Si Si O Si Si O Si Si Si O O O O O O O O O O Hf Hf Hf Hf Hf O Hf O O Hf Hf O O O O O O O O Hf O O O Hf Hf O Hf O O Hf Hf O Hf O O Hf O O O O O O Hf O O Hf Hf Hf O O Hf Hf Hf O Hf O O O O O O O O O Bi O Bi O O O O Bi Bi O O O O Bi O Bi O O Bi Bi", "tags": "01000010101100001000110010110110011101110110101010101000111111100011011021212121222121112212122222112212122111122221211112211211211122221111122111111111111111111111", "positions_angstrom": [[1.927, 1.31, 7.811], [8.836, 8.117, 12.77], [3.949, 4.829, 6.04], [0.362, 1.265, 5.69], [1.901, 1.433, 6.178], [4.692, 8.739, 5.556], [6.016, 6.457, 11.702], [2.369, 4.428, 6.17], [9.216, 5.365, 17.017], [0.579, 6.617, 7.614], [0.941, 4.789, 14.564], [5.453, 5.607, 13.017], [9.398, 4.539, 7.391], [5.057, 4.369, 8.241], [8.849, 8.543, 6.236], [2.846, 0.21, 5.664], [3.004, 9.418, 11.333], [0.757, 1.27, 8.928], [10.086, 7.746, 5.514], [2.122, 8.178, 6.035], [0.365, 0.711, 16.019], [0.029, 6.178, 12.418], [7.41, 8.107, 5.603], [7.438, 3.297, 8.616], [5.82, 4.148, 10.556], [5.612, 6.641, 6.85], [4.811, 7.92, 9.72], [0.993, -0.01, 9.884], [5.364, 5.053, 6.81], [9.3, 3.918, 13.235], [4.242, 3.953, 11.0], [6.166, 9.104, 7.674], [8.04, 3.655, 7.139], [2.899, 4.378, 10.186], [1.122, 3.926, 12.051], [8.185, 7.418, 9.18], [9.86, 1.13, 8.123], [0.654, 1.707, 17.268], [3.183, 8.958, 13.975], [0.312, 4.991, 9.724], [2.357, 2.89, 5.616], [0.902, 2.528, 9.906], [9.914, 7.471, 11.711], [6.804, 4.389, 6.329], [1.341, 3.976, 10.454], [1.598, 4.3, 7.626], [5.428, 8.932, 12.107], [5.981, 8.136, 6.366], [7.222, 8.344, 10.144], [1.528, 5.65, 5.415], [3.949, 9.434, 12.676], [9.491, 1.085, 6.536], [6.467, 4.528, 9.147], [8.904, 10.156, 6.084], [3.611, 9.394, 7.862], [0.962, 7.053, 6.097], [4.184, 4.706, 12.425], [1.24, 0.365, 12.572], [9.364, 7.109, 10.225], [4.146, 2.337, 11.063], [7.312, 5.961, 8.98], [9.175, 7.939, 14.375], [5.877, 7.856, 10.958], [8.875, 8.168, 7.81], [4.966, 9.235, 8.753], [0.256, 5.11, 8.129], [0.58, 8.53, 11.49], [0.176, 4.737, 13.146], [3.306, 9.262, 6.262], [1.436, 9.85, 11.301], [5.206, 0.083, 9.602], [8.444, 2.309, 6.316], [2.345, 6.54, 24.479], [2.252, 0.431, 20.751], [2.341, 1.291, 24.482], [4.175, 5.581, 18.797], [5.843, 8.98, 24.537], [0.626, 5.696, 18.758], [4.09, 1.33, 22.527], [4.917, 6.64, 14.092], [9.344, 5.169, 23.007], [4.093, 2.584, 24.112], [0.594, 7.832, 24.109], [9.517, 4.246, 18.932], [7.592, 7.833, 24.109], [5.038, 3.22, 17.429], [0.488, 7.019, 20.445], [8.256, 8.595, 15.536], [7.592, 1.333, 22.527], [0.593, 2.582, 24.11], [0.377, 1.5, 20.474], [2.344, 8.981, 24.541], [8.784, 6.354, 14.753], [0.595, 4.054, 22.721], [0.589, 1.332, 22.525], [2.344, 3.732, 24.539], [9.342, 6.537, 24.479], [7.59, 6.582, 22.524], [4.405, 0.53, 12.828], [2.34, 9.422, 19.013], [5.841, 6.539, 24.479], [9.343, 3.728, 24.532], [2.335, 8.078, 20.63], [2.346, -0.081, 23.012], [7.689, 6.897, 16.639], [5.843, 1.29, 24.482], [5.843, 5.169, 23.008], [2.174, 9.161, 16.906], [9.431, 5.336, 20.771], [7.703, 6.693, 20.37], [4.249, 1.374, 20.393], [7.593, 9.306, 22.721], [5.843, -0.081, 23.012], [9.344, 8.977, 24.533], [5.844, 3.731, 24.536], [7.647, 1.144, 20.393], [4.091, 6.58, 22.522], [6.109, 2.424, 19.998], [5.97, 7.819, 20.232], [2.376, 5.515, 20.804], [5.752, 5.36, 20.889], [4.093, 4.054, 22.722], [4.093, 7.831, 24.109], [0.489, 8.488, 18.964], [6.31, 5.507, 16.274], [7.594, 2.584, 24.11], [1.66, 9.801, 15.212], [5.653, 4.159, 19.134], [4.093, 9.304, 22.723], [3.882, 8.141, 18.712], [2.359, 4.416, 19.084], [4.091, 6.876, 20.388], [9.345, -0.081, 23.01], [0.597, 9.305, 22.723], [2.344, 5.168, 23.009], [7.593, 4.055, 22.72], [5.839, 0.091, 20.883], [2.392, 4.841, 16.982], [9.411, 0.193, 20.946], [9.23, 7.845, 20.796], [0.866, 3.308, 19.821], [9.343, 1.287, 24.482], [0.592, 6.58, 22.525], [7.867, 0.13, 18.696], [9.428, 9.486, 17.848], [7.53, 4.996, 18.969], [4.487, 6.69, 16.197], [5.938, 8.06, 16.72], [9.01, 2.559, 20.0], [2.765, 1.047, 14.962], [8.096, 7.692, 18.415], [5.805, 1.066, 11.273], [3.506, 3.151, 16.099], [10.078, 2.894, 17.417], [6.529, 4.507, 13.474], [3.726, 3.208, 19.894], [0.592, 0.655, 18.588], [2.593, 1.891, 13.105], [2.17, 2.31, 17.451], [0.693, 6.034, 16.375], [0.21, 8.392, 14.665], [3.943, 0.283, 18.784], [8.032, 4.208, 14.894], [5.751, 9.302, 18.608]]}, "run_times": ["melt and quench of 2 cells with the learned potential PET-MAD, 64 runs (164 atoms): 2,056 to 6,137 s each on 4 vCPUs (AMD EPYC, Intel Xeon).", "r²SCAN relaxation, 128 runs (164 atoms): 102 to 1,683 s each on 16 vCPUs (AMD EPYC, Intel Xeon).", "HSE06 single point, 4 runs (164 atoms): 392 to 1,036 s each on 16 vCPUs (AMD EPYC, Intel Xeon)."]}